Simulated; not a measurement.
{"formula": "ZrTi2Ni2Pd2As4", "space_group": "Pm", "property": "band gap", "method": {"name": "HSE06, without phonons or spin–orbit coupling", "program": "dft", "known_error": "In our tests HSE06 closed several narrow gaps, of up to 0.3 eV, and an optical one of 0.75 eV. A zero can also be false where the real crystal has a lower symmetry."}, "structure": {"cell": {"a": 6.324, "b": 3.785, "c": 7.435, "beta": 91.25}, "sites": [["Zr", "1a", 0, 0, 0], ["Ti", "1b", 0.0734, 0.5, 0.3795], ["Ti", "1b", 0.5664, 0.5, 0.4919], ["Ni", "1a", 0.3916, 0, 0.2499], ["Ni", "1a", 0.9053, 0, 0.6272], ["Pd", "1b", 0.1763, 0.5, 0.7498], ["Pd", "1b", 0.6845, 0.5, 0.1147], ["As", "1a", 0.2956, 0, 0.5545], ["As", "1a", 0.7842, 0, 0.3284], ["As", "1b", 0.2924, 0.5, 0.0823], ["As", "1b", 0.764, 0.5, 0.7852]], "relaxed_in": "r²SCAN", "starting_structure": "a calculated one from the Open Quantum Materials Database"}, "values": {"band_gap_eV": 0.0}, "ground_state": {"method": "r²SCAN", "program": "dft", "energy_above_hull_meV_per_atom": 16, "band_gap_eV": 0.0, "magnetic_order": "none"}, "notes_on_the_results": {"notes": ["The valence and conduction bands overlap, by at least 0.33 eV."]}, "run_times": {"this_property": ["HSE06 single point with band energies (11 atoms, 105 k-points, bands at 14 k-points): 58 s on 16 vCPUs (AMD EPYC)."]}}